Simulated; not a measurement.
{"formula": "Na3Cd4F12", "space_group": "Im-3", "property": "relaxed structure and formation energy", "method": {"name": "r²SCAN", "program": "dft", "known_error": "On oxides and halides in our tests, it missed measured formation enthalpies by 0.07 eV per atom and volumes by 1% on average. Its competing phases and elements may have used any of our builds. Put on one zero, their energies agreed within 0.13 meV per atom in nine of ten, but about one magnetic run in fifty ended in another state."}, "notes": ["A learned potential took the relaxation's first steps, and DFT finished it. No distortion of lower symmetry was looked for, except any that an order of spins or orbitals brings, so the crystal may be unstable against one.", "The hull is built from a list of measured and predicted phases of these elements, in the same method. Most of those were relaxed by a learned potential and then loosely by DFT, which in a few left the potential's cell as it was.", "The states at the Fermi level are averaged over about 0.1 eV.", "The formation energy is relative to bcc Na, hcp Cd and F₂ molecules.", "Our list of phases has no other structure of this formula, so none was compared."], "caution": "Some of these results are doubtful; see the notes after them.", "structure": {"cell": {"a": 8.317}, "sites": [["Na", "6b", 0, 0.5, 0.5], ["Cd", "8c", 0.25, 0.25, 0.25], ["F", "24g", 0, 0.1985, 0.3144]], "relaxed_in": "r²SCAN", "before_relaxation": {"source": "a calculated one from the Alexandria database", "space_group": "Im-3", "cell": {"a": 8.468}, "sites": [["Na", "6b", 0, 0.5, 0.5], ["Cd", "8c", 0.25, 0.25, 0.25], ["F", "24g", 0, 0.1976, 0.3141]]}}, "values": {"formation_energy_eV_per_atom": -2.464, "energy_above_hull_meV_per_atom": 47, "cohesive_energy_eV_per_atom": 3.41, "band_gap_eV": 0.0, "states_at_fermi_level_per_eV_per_atom": 0.4, "unenhanced_sommerfeld_coefficient_mJ_per_K2_per_mol_of_atoms": 0.94, "density_g_per_cm3": 4.31, "volume_Å3_per_atom": 15.14, "magnetic_order": "none", "dimensions_of_bonding": 3, "is_polar": false, "nearest_neighbours_Å": {"Cd–F": 2.19, "Na–F": 2.26}, "neighbours": {"Na": "8 F (4 at 2.26 and 4 at 2.94 Å)", "Cd": "6 F at 2.19 Å [CdF₆ octahedron, angles 85 to 95°]", "F": "2 Cd at 2.19 Å and 2 Na at 2.26 and 2.94 Å"}, "shortest_distances_of_other_pairs_Å": {"Na–Cd": 3.6}, "lowest_mixture_of_other_formulas": [{"formula": "CdF2", "space_group": "Fm-3m", "share_of_atoms": 0.632, "formation_energy_eV_per_atom": -2.495, "structure_is_from": "the Materials Project"}, {"formula": "NaF", "space_group": "Fm-3m", "share_of_atoms": 0.316, "formation_energy_eV_per_atom": -2.951, "structure_is_from": "the Materials Project"}, {"formula": "F2", "space_group": "C2/c", "share_of_atoms": 0.053, "formation_energy_eV_per_atom": -0.048, "structure_is_from": "the Materials Project"}], "energy_above_that_mixture_meV_per_atom": 47}, "notes_on_the_results": {"notes": ["Through its 8 F, Na shares edges with 4 Na and 8 Cd. Through its 6 F, Cd shares edges with 6 Na, and corners with 6 Cd (Cd–F–Cd 143°).", "The relaxed crystal is itself among the listed phases, one from Alexandria.", "No lower state came from starting with parallel spins.", "By the formula's charges, its anions' p bands have holes, which r²SCAN tends to spread too far. A real crystal would probably trap those, on single anions or between two, and so have a gap."]}, "run_times": {"relaxation_and_ground_state": ["The learned potential PET-MAD, first guess at the structure, which DFT may not use (19 atoms): 9 s on 4 vCPUs (AMD EPYC).", "r²SCAN single point, 5 runs (19 atoms): from 10 s (4×4×4 k-mesh, light settings) to 20 s (7×7×7 k-mesh) on 4 vCPUs (Intel Xeon), summing to 73 s.", "r²SCAN relaxation (19 atoms, 5×5×5 k-mesh, 4 steps): 10 s on 16 vCPUs (Intel Xeon).", "r²SCAN single point with band energies (19 atoms, 6×6×6 k-mesh, bands at 59 k-points): 14 s on 16 vCPUs (Intel Xeon).", "Together these used 12 vCPU-minutes."]}}